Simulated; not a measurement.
{"formula": "La4Sn", "space_group": "Imma", "property": "electric field gradients and quadrupole couplings", "method": {"name": "r²SCAN", "program": "dft", "known_error": "In our tests on 74 crystals, 83 quadrupole couplings of various elements lay typically 10% from the measured ones, and within 25% four times in five, though small ones can be far off."}, "notes": ["The gradients are for atoms at rest. Vzz is the tensor's principal value of largest size. A coupling is the size of eQVzz/h, for the isotope's tabulated quadrupole moment Q (Stone, IAEA, INDC(NDS)-0833, 2021). A site's number counts its element's sites in the structure's order.", "Spin–orbit coupling is left out, which can move the gradients at and beside Sn. In our tests it moved some heavy elements' by next to nothing, and Bi's in Bi₂Se₃ by over half."], "caution": "Some of these results are doubtful; see the notes after them.", "values": {"sites": {"La1": {"Vzz_1e21_V_per_m2": 9.84, "asymmetry": 0.09, "Vzz_axis": "at 42° to its shortest bond (to La)", "isotope": "139La", "quadrupole_coupling_size_MHz": 49.0, "highest_NQR_line_MHz": 10.5}, "La2": {"Vzz_1e21_V_per_m2": 13.7, "asymmetry": 0.26, "Vzz_axis": "along a", "isotope": "139La", "quadrupole_coupling_size_MHz": 68.2, "highest_NQR_line_MHz": 14.5}, "La3": {"Vzz_1e21_V_per_m2": 4.67, "asymmetry": 0.4, "Vzz_axis": "along a", "isotope": "139La", "quadrupole_coupling_size_MHz": 23.2, "highest_NQR_line_MHz": 4.9}, "Sn": {"Vzz_1e21_V_per_m2": -1.74, "asymmetry": 0.56}}}, "structure": {"cell": {"a": 5.372, "b": 7.004, "c": 17.203}, "sites": [["La", "4a", 0, 0, 0], ["La", "4e", 0, 0.25, 0.4039], ["La", "8h", 0, 0.023, 0.7989], ["Sn", "4e", 0, 0.25, 0.6082]], "relaxed_in": "r²SCAN", "starting_structure": "a calculated one from the Alexandria database"}, "ground_state": {"method": "r²SCAN", "program": "dft", "energy_above_hull_meV_per_atom": 69, "magnetic_order": "none"}, "notes_on_the_results": {"notes": ["At Sn, a coarser mesh of k-points may change the gradient by up to a quarter, or by 0.04 × 10²¹ V/m² where it is small."]}, "run_times": {"this_property": ["r²SCAN single point with electric field gradients, 2 runs (10 atoms): 20 s (576 k-points) and 21 s (1,296 k-points) on 16 vCPUs."]}}